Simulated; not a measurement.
{"formula": "Zn3BeS4", "space_group": "P-43m", "property": "band gap under pressure", "method": {"name": "r²SCAN, from cells of slightly less and more volume with the shape and atoms relaxed, at 0 K", "program": "dft", "known_error": "In our tests of r²SCAN on nine mostly stiff crystals without moments, the gap's dE/d ln V was on average 1.0 eV from the measured one and its dE/dP 7 meV per GPa, though a soft crystal's error per GPa can be many times that."}, "notes": ["The remaining notes are on the crystal's structure and ground state.", "The gap in r²SCAN is typically 20 to 30% too narrow, by our tests."], "values": {"gap_slope_with_pressure_meV_per_GPa": 64.4, "gap_slope_with_log_volume_eV": -5.34, "least_direct_gap_slope_with_log_volume_eV": -5.34, "hydrostatic_bulk_modulus_GPa": 82.9}, "structure": {"cell": {"a": 5.26}, "sites": [["Zn", "3c", 0, 0.5, 0.5], ["Be", "1a", 0, 0, 0], ["S", "4e", 0.2356, 0.2356, 0.2356]], "relaxed_in": "r²SCAN", "starting_structure": "a calculated one from the Alexandria database"}, "ground_state": {"method": "r²SCAN", "program": "dft", "energy_above_hull_meV_per_atom": 20, "band_gap_eV": 3.39, "magnetic_order": "none"}, "notes_on_the_results": {"notes": ["With 2% less and more volume (steps of 0.02 in ln V), and the shape and atoms relaxed, the pressure changes by +1.73 and −1.59 GPa, which is a bulk modulus of 82.9 GPa.", "The r²SCAN gap changes by +108 meV when squeezed and by −106 meV when stretched, so dE/d ln V is −5.34 eV and dE/dP is 64.4 meV per GPa.", "The gap stays direct, so the least direct gap has nearly the same slope."]}, "run_times": {"this_property": ["r²SCAN relaxation in a fixed cell, 3 runs (8 atoms, 256 k-points): from 10 s to 14 s (both of those: 2 steps) on 4 vCPUs (AMD EPYC), summing to 35 s.", "r²SCAN single point with band energies, 3 runs (8 atoms, 54 k-points, bands at 14 k-points): 6 to 7 s each on 4 vCPUs (AMD EPYC), summing to 20 s.", "Together these used 3.7 vCPU-minutes."]}}